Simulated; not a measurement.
{"formula": "Al2Si4O11", "space_group": "P-1", "property": "point defect", "of": {"defect": "B on Si's site", "site": ["Si", "2i", 0.2324, 0.5103, 0.7021]}, "method": {"name": "r²SCAN+rVV10 supercell at one k-point, searched from several starting structures in PBEsol, corrected for its size, and set against HSE06's band edges", "program": "VASP 6.6.1, with our DFT code for the band edges and the permittivity, and pydefect 0.10.1 for the correction", "known_error": "Twenty-four acceptors' levels were 0.26 eV from measured ones on average, and mostly too deep, and localised holes were up to 0.8 eV too deep; formation energies were 0.5 eV off for Schottky and Frenkel pairs, nearly all in halides, and a like calculation of neutral oxygen vacancies was 0.8 eV off."}, "notes": ["The remaining notes are on the crystal's structure and ground state.", "The gap in r²SCAN+rVV10 is typically 20 to 30% too narrow, by our tests."], "caution": "Some of these results are doubtful; see the notes after them.", "structure": {"cell": {"a": 5.182, "b": 5.189, "c": 9.364, "alpha": 85.86, "beta": 79.27, "gamma": 61.36}, "sites": [["Al", "2i", 0.1879, 0.1873, -0.0002], ["Si", "2i", 0.2324, 0.5103, 0.7021], ["Si", "2i", 0.4129, 0.137, 0.2993], ["O", "1a", 0, 0, 0], ["O", "2i", 0.0613, 0.2812, 0.3687], ["O", "2i", 0.1163, 0.4895, 0.8749], ["O", "2i", 0.3998, 0.1813, 0.6319], ["O", "2i", 0.461, 0.6432, 0.6755], ["O", "2i", 0.449, 0.0757, 0.1259]], "relaxed_in": "r²SCAN+rVV10", "starting_structure": "a measured one from the Crystallography Open Database"}, "values": {"host_band_gap_eV": 6.12, "stable_charges": [0, -1], "further_charges_may_be_stable": true, "transition_levels": [{"charges": "0/-1", "above_valence_band_eV": 2.12, "below_conduction_band_eV": 4.0, "kind": "hole localised at the defect"}], "formation_energy_with_fermi_level_at_valence_band_top_eV": {"0": 1.14, "-1": 3.26}, "formation_energy_with_fermi_level_in_mid_gap_eV": 0.2, "growth_for_these_energies": {"favours_the_defect": "most", "chemical_potentials_from_elements_at_0_K_eV": {"B": -4.95, "Si": -6.96}, "in_equilibrium_with": ["the phases into which the crystal would decompose, in its place", "O₂ gas at 1000 K and 1 bar", "solid SiO₂ from the Materials Project", "solid AlBO₃ from the Materials Project"]}, "unpaired_electrons": {"0": 1, "-1": 0}, "capture_of_a_carrier": {"charge_before": 0, "captures": "electron", "zero_phonon_line_eV": 4.0, "relaxation_energy_eV": 1.26, "mean_phonon_energy_meV": 81, "huang_rhys_factor": 15.6, "classical_barrier_to_nonradiative_capture_eV": 1.48, "emission_peak_if_radiative_eV": 2.74, "emission_width_at_300_K_eV": 0.79}}, "ground_state": {"method": "r²SCAN+rVV10", "program": "our DFT code", "energy_above_hull_meV_per_atom": 56, "magnetic_order": "none"}, "notes_on_the_results": {"notes": ["Charges from +1 to −1 were calculated, in a supercell of 68 atoms whose images lie 10.4 Å apart. There, at one mean-value k-point, away from Γ, VASP relaxed eight defect structures with PBEsol, and then, with r²SCAN+rVV10, the best at each charge that the defect held. A relaxation stops, often at its first step in the second functional, once it is predicted to gain under 4 meV more in the first or 8 meV in the second, and that gain is counted. One that runs out of steps may have up to 50 meV left. The size correction (after Kumagai and Oba) uses a static permittivity of 4.1 to 5.8 by axis. Of two sites it is on the one that is lowest at a charge of −1, by 0.03 eV in PBEsol. Its other charges were started only there, and on another site its levels may differ.", "Aligned by the mean electrostatic potential, HSE06's valence-band top lies 0.84 eV below r²SCAN+rVV10's, and its conduction-band bottom 0.44 eV above r²SCAN+rVV10's, whose gap is 4.84 eV with the supercell's settings. Unless it is said below, a deep level stays put while those edges move, so its depth changes by that edge's shift.", "At the level (0/−1) the hole is localised on a single O (one with 2 Al neighbours). Its energy is taken from the orbital that it empties, in the distorted cell with that orbital filled, since r²SCAN would spread it out, and moves with the valence-band top from r²SCAN to HSE06. It isn't known whether the defect can turn positive, since no starting structure put a second hole into the first one's distortion.", "At a charge of −1, it has 4 O at 1.47 to 1.50 Å, where Si had 4 O at 1.62 Å. At a charge of 0 the defect has the localised hole. 85% of its orbital is on one O. The O's 2 bonds to Al, of 1.67 Å, lengthen by 0.11 Å.", "These energies put the crystal 56 meV per atom above its competing phases of other formulas, so it is taken as level with them, which narrows the chemical potentials' range or fixes them.", "At a charge of 0 the defect can capture an electron from the conduction-band bottom, which frees 4.00 eV. The atoms then move, by 1.6 amu^½ Å in mass-weighted distance, and give 1.26 eV to phonons, so the emission peaks at 2.74 eV. Of that relaxation, 0.41 eV is the correction for the cell's size, mostly for the ions' polarisation beyond it. The motion and its forces are only those within the cell. By the forces that set off that motion, the phonons' mean energy is 81 meV, and so the Huang–Rhys factor is 16. That makes the band 0.75 eV wide at half its height in the cold, and 0.79 eV at 300 K. The two states' parabolas cross 1.5 eV up, which is the classical barrier to capture without light. Any error in HSE06's gap passes into these energies. Stiff modes rule the phonons' mean energy, so the Huang–Rhys factor is a lower bound. In our tests in GaN, this method's emission peaks were 0.15 to 0.9 eV too low.", "By this method a hole also traps itself in the perfect crystal, by 1.14 eV, so no more than the rest of its depth binds it to the defect.", "O₂ is taken as no richer than at 1000 K and 1 bar, and all else is at 0 K. With the Fermi level less than 2.86 eV below the conduction-band bottom its energy is below zero, so it would form until it had pushed the Fermi level back. No growth is in equilibrium with so unstable a crystal. Its own atoms' chemical potentials are on average 0.06 eV higher than those that are used, and one element's may be several times that, which would shift the formation energies, but not the levels.", "Only the nearest neighbours are listed, so longer bonds may be left out. HSE06 often makes so wide a gap too narrow, by a few tenths of an eV or, in the widest, by over 2 eV, so levels may lie further from one edge or both than is given, and one just inside the true gap may be missed. The edges' error also passes into the formation energies of charged states, and of those with a shallow or localised carrier."]}, "run_times": {"this_property": ["Our DFT code, r²SCAN single point (17 atoms, 60 k-points): 8 s on 4 vCPUs (AMD EPYC).", "Our DFT code, r²SCAN single point (17 atoms, 196 k-points): 7 s on 16 vCPUs (AMD EPYC).", "Our DFT code, r²SCAN single point with band energies, 2 runs (17 atoms): 7 s (60 k-points, bands at 132 k-points) and 7 s (108 k-points, bands at 4 k-points) on 16 vCPUs (AMD EPYC).", "Our DFT code, r²SCAN single point with band energies (17 atoms, 60 k-points, bands at 7 k-points): 7 s on 4 vCPUs (AMD EPYC).", "Our DFT code, HSE06 single point with band energies (17 atoms, 30 k-points, bands at 1 k-point): 54 s on 16 vCPUs (AMD EPYC).", "Our DFT code, r²SCAN DFPT Γ-point phonons, permittivity and Born charges with their ground state (17 atoms, 60 k-points, further k-points of its own for the field's response): 27 s on 16 vCPUs (AMD EPYC).", "pydefect, finite-size charge corrections, 15 runs: 2 to 4 s each on 4 vCPUs, summing to 41 s.", "Its runs, timed or not, include those on the perfect crystal, and any on an element, but not those behind its hull of competing phases."]}}